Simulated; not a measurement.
{"material": "ScGe on AlGaSb₂(001)", "family": "metallic compounds on III–V and II–VI semiconductors", "design": {"semiconductor": "AlGaSb2", "face": "(001)", "contact": "ScGe"}, "name": "ScGe on AlGaSb₂(001)", "semiconductor": "AlGaSb2", "semiconductor_face": "(001)", "contact": "ScGe", "contact_structure": "CrB type", "contact_space_group": "Cmcm", "spin": "none, so any magnetic order is left out", "terminating_element": null, "segregated_element": null, "method": "Periodic cells of alternating semiconductor and contact, each with two interfaces and its own orientation of the contact, which takes the strain. The learned potential PET-MAD chose each cell's endings and arrangement. Our DFT code then relaxed all but the semiconductor's middle in r²SCAN (PAW, 480 eV). A barrier joins r²SCAN's Fermi level to the bulk's HSE06 band edges through the electrostatic potential in that middle, with spin–orbit coupling in the valence edge. It and the interface energy are means of the cell's two interfaces. The interface energy is against the bulk semiconductor and the strained contact, whose strain energy is the learned potential's, at the chemical potentials given, which are in the middle of any range that is left free, and against the pure element for any added atoms. That with no reservoir has each cell at the potentials that favour it least, of those that the two crystals allow with the difference between the two mixed elements held as given. A relaxation has settled once its forces are under 0.12 eV/Å and the next step promises under 0.03 eV, or once they are under 0.35 eV/Å and two steps have gained under 0.03 eV.", "check_against_measurements": {"summary": "This method failed its comparison with measurements on such contacts. Against 47 published barriers of cleanly laid contacts on III–V crystals, nearly all pure metals and two on an antimony-covered face, it was 0.30 eV off (root mean square), and 0.19 eV too low on average. The difference between two contacts on one crystal was 0.22 eV off, which is worse than the 0.17 eV of predicting none, though the difference between two semiconductors under one metal did beat that. These compounds, the ordered alloys and interface energies are unchecked. So these values are this method's, and aren't known to be a real contact's.", "properties": {}}, "notes": ["every interface is clean and at 0 K; the search lets the outer 3 to 4 Å of each crystal mix, which for a reactive metal can take up most or all of the contact, as that may be only 11 Å thick", "the search is short and can miss the lowest arrangement, and the barriers have no image lowering or band bending", "the k-mesh is shifted to leave out the zone's centre, so states at a band's very edge aren't sampled; a negative barrier means that the Fermi level lies in the band, and its size is rough", "VASP supplied the band edges' small steps from the k-mesh to the true extrema, and the spin–orbit shift", "the two mixed elements' chemical potentials differ as the energies of formation of AlSb and GaSb do, or as nearly as the contact allows", "AlGaSb₂ is an ordered crystal, which stands for the alloy with equal parts", "a parent compound's calculated gap is 0.2 to 0.4 eV too narrow, so this crystal's is probably narrower than the real alloy's"], "caution": "Some of these results are doubtful; see the notes after them.", "electron_barrier_eV": 0.33, "hole_barrier_eV": 0.51, "hse06_band_gap_eV": 0.85, "interface_energy_J_per_m2": 0.18, "interface_energy_with_no_reservoir_J_per_m2": 1.12, "values_are": "means over the cells", "cells_without_a_result": 0, "barrier_standard_error_eV": 0.1, "barrier_standard_error_is": "from the 0.14 eV by which such a contact's cells usually scatter", "chemical_potentials_against_the_elements_eV": {"Al": -0.3, "Ga": -0.23, "Sb": -0.23, "Sc": -0.91, "Ge": -0.91}, "cells": [{"contact_face": "(010)", "contact_strains_percent": [3.5, -2.9], "area_angstrom2": 76.0, "formula": "Al16Ga16Ge21Sb37Sc31", "electron_barrier_eV": 0.36, "hole_barrier_eV": 0.49, "interface_energy_J_per_m2": -0.06, "k_mesh": [4, 4, 1], "largest_force_eV_per_angstrom": 0.029, "relaxation_settled": true, "thickest_mixed_layer_angstrom": 2.7, "contact_atoms": 52, "contact_atoms_over_3.6_angstrom_from_the_semiconductors": 31, "structure_from_the_learned_potential": {"lattice_angstrom": [[8.716, 0.0, 0.0], [0.0, 8.716, 0.0], [-3.796, 4.198, 39.481]], "species": ["Ge", "Ge", "Ge", "Ge", "Ge", "Sc", "Sc", "Sc", "Sc", "Sc", "Sc", "Sc", "Sc", "Sc", "Sc", "Ge", "Sb", "Sb", "Sb", "Sb", "Al", "Al", "Al", "Al", "Sb", "Sb", "Sb", "Sb", "Ga", "Ga", "Ga", "Ga", "Sb", "Sb", "Sb", "Sb", "Al", "Al", "Al", "Al", "Sb", "Sb", "Sb", "Sb", "Ga", "Ga", "Ga", "Ga", "Sb", "Sb", "Sb", "Sb", "Al", "Al", "Al", "Al", "Sb", "Sb", "Sb", "Sb", "Ga", "Ga", "Ga", "Ga", "Sb", "Sb", "Sb", "Sb", "Al", "Al", "Al", "Al", "Sb", "Sb", "Sb", "Sb", "Sc", "Ga", "Ga", "Ga", "Ga", "Sb", "Sb", "Sb", "Sb", "Sb", "Sc", "Sc", "Sc", "Sc", "Sc", "Sc", "Sc", "Sc", "Sc", "Sc", "Ge", "Ge", "Ge", "Ge", "Ge", "Ge", "Ge", "Ge", "Ge", "Ge", "Sc", "Sc", "Sc", "Sc", "Sc", "Sc", "Sc", "Sc", "Sc", "Sc", "Ge", "Ge", "Ge", "Ge", "Ge"], "cartesian_positions_angstrom": [[5.767, 1.884, -16.216], [7.528, 7.095, -16.176], [2.304, 0.139, -16.175], [0.525, 3.626, -16.168], [4.06, 5.352, -16.125], [3.141, 2.741, -15.75], [8.38, 1.016, -15.731], [1.448, 6.239, -15.715], [4.933, 7.964, -15.701], [6.642, 4.489, -15.651], [5.756, 1.917, -13.545], [7.644, 7.042, -13.436], [0.546, 3.703, -13.402], [2.276, 0.035, -13.364], [3.953, 5.426, -13.326], [1.445, 6.219, -13.015], [3.135, 2.756, -12.806], [8.343, 0.997, -12.767], [5.008, 8.043, -12.697], [6.618, 4.471, -12.408], [2.058, 7.265, -10.812], [6.81, 2.249, -10.747], [6.248, 6.566, -10.688], [2.293, 1.326, -10.638], [8.585, 6.703, -9.316], [4.515, 2.025, -9.272], [4.111, 6.424, -9.186], [0.208, 2.291, -9.188], [-0.028, 0.079, -7.684], [0.016, 4.505, -7.712], [4.385, -0.081, -7.674], [4.34, 4.212, -7.704], [6.537, 8.716, -6.152], [6.537, 4.358, -6.152], [2.179, 0.0, -6.152], [2.179, 4.358, -6.152], [6.537, 6.537, -4.608], [6.537, 2.179, -4.608], [2.179, 6.537, -4.608], [2.179, 2.179, -4.608], [8.716, 6.537, -3.064], [0.0, 2.179, -3.064], [4.358, 6.537, -3.064], [4.358, 2.179, -3.064], [0.0, 0.0, -1.532], [0.0, 4.358, -1.532], [4.358, 0.0, -1.532], [4.358, 4.358, -1.532], [6.537, 8.716, 0.0], [6.537, 4.358, 0.0], [2.179, 0.0, 0.0], [2.179, 4.358, 0.0], [6.537, 6.537, 1.544], [6.537, 2.179, 1.544], [2.179, 6.537, 1.544], [2.179, 2.179, 1.544], [8.716, 6.537, 3.088], [0.0, 2.179, 3.088], [4.358, 6.537, 3.088], [4.358, 2.179, 3.088], [0.0, 0.0, 4.62], [0.0, 4.358, 4.62], [4.358, 0.0, 4.62], [4.358, 4.358, 4.62], [6.537, 8.716, 6.152], [6.537, 4.358, 6.152], [2.179, 0.0, 6.152], [2.179, 4.358, 6.152], [6.546, 6.574, 7.696], [6.518, 2.149, 7.7], [2.04, 6.515, 7.658], [2.212, 2.202, 7.681], [4.253, 6.573, 9.122], [0.022, 2.036, 9.217], [4.369, 2.264, 9.325], [-0.041, 6.482, 9.468], [6.082, 4.578, 10.182], [0.743, 4.153, 10.67], [3.772, 8.702, 10.66], [1.121, 8.689, 10.702], [3.291, 4.482, 11.068], [7.26, 4.229, 12.788], [5.438, 7.819, 12.781], [0.172, 0.882, 13.068], [1.982, 6.115, 13.121], [3.719, 2.566, 13.151], [8.032, 6.927, 13.561], [2.827, 8.702, 13.586], [4.632, 5.2, 13.607], [1.144, 3.481, 13.705], [6.291, 1.673, 13.711], [7.2, 4.313, 15.9], [5.444, 7.815, 15.898], [1.973, 6.068, 16.007], [0.225, 0.814, 15.998], [3.721, 2.592, 16.031], [8.044, 6.922, 16.341], [4.606, 5.207, 16.388], [2.848, 8.687, 16.413], [1.087, 3.446, 16.438], [6.336, 1.704, 16.428], [1.118, 7.816, 18.253], [4.596, 0.83, 18.239], [2.84, 4.329, 18.272], [8.077, 2.588, 18.238], [6.332, 6.07, 18.189], [1.981, 1.709, 18.747], [5.46, 3.459, 18.718], [3.725, 6.938, 18.725], [0.224, 5.206, 18.713], [7.215, 8.672, 18.707], [1.104, 7.817, 21.005], [4.605, 0.841, 21.001], [2.853, 4.324, 21.01], [8.086, 2.571, 21.006], [6.332, 6.075, 20.98], [1.988, 1.703, 21.514], [5.477, 3.462, 21.482], [3.722, 6.955, 21.486], [0.224, 5.189, 21.472], [7.21, 8.683, 21.466]]}, "structure_relaxed_in_r2scan": {"lattice_angstrom": [[8.716, 0.0, 0.0], [0.0, 8.716, 0.0], [-3.807, 4.209, 39.555]], "species": ["Ge", "Ge", "Ge", "Ge", "Ge", "Sc", "Sc", "Sc", "Sc", "Sc", "Sc", "Sc", "Sc", "Sc", "Sc", "Ge", "Sb", "Sb", "Sb", "Sb", "Al", "Al", "Al", "Al", "Sb", "Sb", "Sb", "Sb", "Ga", "Ga", "Ga", "Ga", "Sb", "Sb", "Sb", "Sb", "Al", "Al", "Al", "Al", "Sb", "Sb", "Sb", "Sb", "Ga", "Ga", "Ga", "Ga", "Sb", "Sb", "Sb", "Sb", "Al", "Al", "Al", "Al", "Sb", "Sb", "Sb", "Sb", "Ga", "Ga", "Ga", "Ga", "Sb", "Sb", "Sb", "Sb", "Al", "Al", "Al", "Al", "Sb", "Sb", "Sb", "Sb", "Sc", "Ga", "Ga", "Ga", "Ga", "Sb", "Sb", "Sb", "Sb", "Sb", "Sc", "Sc", "Sc", "Sc", "Sc", "Sc", "Sc", "Sc", "Sc", "Sc", "Ge", "Ge", "Ge", "Ge", "Ge", "Ge", "Ge", "Ge", "Ge", "Ge", "Sc", "Sc", "Sc", "Sc", "Sc", "Sc", "Sc", "Sc", "Sc", "Sc", "Ge", "Ge", "Ge", "Ge", "Ge"], "cartesian_positions_angstrom": [[5.772, 1.885, -16.214], [7.537, 7.101, -16.19], [2.302, 0.14, -16.182], [0.537, 3.637, -16.197], [4.056, 5.343, -16.163], [3.141, 2.739, -15.754], [8.393, 1.027, -15.737], [1.449, 6.247, -15.737], [4.929, 7.954, -15.716], [6.644, 4.494, -15.675], [5.737, 1.899, -13.551], [7.674, 7.074, -13.483], [0.582, 3.721, -13.468], [2.285, 0.064, -13.38], [3.974, 5.394, -13.421], [1.474, 6.232, -13.038], [3.141, 2.764, -12.79], [8.36, 1.023, -12.78], [5.014, 8.014, -12.702], [6.654, 4.47, -12.46], [2.067, 7.271, -10.828], [6.808, 2.253, -10.768], [6.253, 6.536, -10.729], [2.266, 1.323, -10.659], [8.601, 6.692, -9.318], [4.487, 2.041, -9.27], [4.124, 6.428, -9.199], [0.19, 2.276, -9.172], [-0.033, 0.068, -7.674], [0.013, 4.495, -7.708], [4.39, -0.08, -7.677], [4.343, 4.228, -7.701], [6.537, 8.716, -6.152], [6.537, 4.358, -6.152], [2.179, 0.0, -6.152], [2.179, 4.358, -6.152], [6.537, 6.537, -4.608], [6.537, 2.179, -4.608], [2.179, 6.537, -4.608], [2.179, 2.179, -4.608], [8.716, 6.537, -3.064], [0.0, 2.179, -3.064], [4.358, 6.537, -3.064], [4.358, 2.179, -3.064], [0.0, 0.0, -1.532], [0.0, 4.358, -1.532], [4.358, 0.0, -1.532], [4.358, 4.358, -1.532], [6.537, 8.716, 0.0], [6.537, 4.358, 0.0], [2.179, 0.0, 0.0], [2.179, 4.358, 0.0], [6.537, 6.537, 1.544], [6.537, 2.179, 1.544], [2.179, 6.537, 1.544], [2.179, 2.179, 1.544], [8.716, 6.537, 3.088], [0.0, 2.179, 3.088], [4.358, 6.537, 3.088], [4.358, 2.179, 3.088], [0.0, 0.0, 4.62], [0.0, 4.358, 4.62], [4.358, 0.0, 4.62], [4.358, 4.358, 4.62], [6.537, 8.716, 6.152], [6.537, 4.358, 6.152], [2.179, 0.0, 6.152], [2.179, 4.358, 6.152], [6.596, 6.58, 7.712], [6.541, 2.134, 7.71], [2.106, 6.515, 7.666], [2.226, 2.197, 7.678], [4.322, 6.562, 9.097], [0.057, 2.039, 9.226], [4.37, 2.138, 9.296], [0.035, 6.52, 9.423], [5.548, 4.442, 10.513], [0.481, 4.183, 10.739], [3.752, 8.626, 10.682], [1.124, 8.702, 10.733], [2.926, 4.518, 11.312], [7.225, 4.312, 12.875], [5.385, 7.844, 12.82], [0.153, 0.892, 13.067], [1.908, 6.165, 13.224], [3.709, 2.588, 13.123], [7.967, 6.984, 13.711], [2.792, 8.744, 13.69], [4.553, 5.24, 13.734], [1.117, 3.48, 13.756], [6.288, 1.712, 13.763], [7.185, 4.332, 15.957], [5.429, 7.848, 15.954], [1.954, 6.084, 16.094], [0.214, 0.838, 16.027], [3.719, 2.62, 16.057], [8.039, 6.948, 16.436], [4.584, 5.228, 16.465], [2.83, 8.709, 16.461], [1.082, 3.463, 16.474], [6.325, 1.727, 16.462], [1.099, 7.834, 18.318], [4.58, 0.857, 18.306], [2.845, 4.348, 18.33], [8.072, 2.607, 18.308], [6.322, 6.089, 18.272], [1.97, 1.731, 18.785], [5.462, 3.473, 18.769], [3.711, 6.964, 18.778], [0.218, 5.217, 18.773], [7.193, 8.703, 18.755], [1.096, 7.83, 21.072], [4.59, 0.858, 21.06], [2.852, 4.346, 21.073], [8.08, 2.589, 21.058], [6.329, 6.093, 21.043], [1.976, 1.723, 21.544], [5.466, 3.479, 21.523], [3.714, 6.968, 21.524], [0.225, 5.201, 21.528], [7.201, 8.695, 21.497]]}}, {"contact_face": "(021)", "contact_strains_percent": [2.4, -2.1], "area_angstrom2": 76.0, "formula": "Al16Ga16Ge24Sb37Sc31", "electron_barrier_eV": 0.31, "hole_barrier_eV": 0.54, "interface_energy_J_per_m2": 0.43, "rough_electron_barriers_at_the_semiconductors_upper_and_lower_faces_from_the_field_in_its_middle_eV": [0.13, 0.48], "k_mesh": [4, 4, 1], "largest_force_eV_per_angstrom": 0.095, "relaxation_settled": true, "thickest_mixed_layer_angstrom": 0.3, "contact_atoms": 55, "contact_atoms_over_3.6_angstrom_from_the_semiconductors": 39, "structure_from_the_learned_potential": {"lattice_angstrom": [[8.716, 0.0, 0.0], [0.0, 8.716, 0.0], [3.824, 3.779, 41.043]], "species": ["Sc", "Sc", "Sc", "Sc", "Sc", "Sc", "Ge", "Ge", "Ge", "Ge", "Ge", "Ge", "Sc", "Sc", "Sc", "Sc", "Sc", "Sc", "Sb", "Sb", "Sb", "Sb", "Sb", "Al", "Al", "Al", "Al", "Sb", "Sb", "Sb", "Sb", "Ga", "Ga", "Ga", "Ga", "Sb", "Sb", "Sb", "Sb", "Al", "Al", "Al", "Al", "Sb", "Sb", "Sb", "Sb", "Ga", "Ga", "Ga", "Ga", "Sb", "Sb", "Sb", "Sb", "Al", "Al", "Al", "Al", "Sb", "Sb", "Sb", "Sb", "Ga", "Ga", "Ga", "Ga", "Sb", "Sb", "Sb", "Sb", "Al", "Al", "Al", "Al", "Sb", "Sb", "Sb", "Sb", "Ga", "Ga", "Ga", "Ga", "Sb", "Sc", "Sb", "Sb", "Sb", "Sc", "Sc", "Sc", "Sc", "Sc", "Sc", "Ge", "Ge", "Ge", "Ge", "Ge", "Ge", "Sc", "Sc", "Sc", "Sc", "Sc", "Sc", "Ge", "Ge", "Ge", "Ge", "Ge", "Ge", "Sc", "Sc", "Sc", "Sc", "Sc", "Sc", "Ge", "Ge", "Ge", "Ge", "Ge", "Ge"], "cartesian_positions_angstrom": [[4.467, 5.889, -17.54], [7.362, 2.982, -17.527], [1.584, 0.083, -17.519], [5.012, 0.643, -17.442], [7.987, 6.476, -17.43], [2.131, 3.543, -17.405], [7.5, 0.282, -16.256], [1.778, 6.038, -16.154], [4.611, 3.098, -16.137], [6.433, 4.956, -15.82], [0.553, 2.047, -15.596], [3.547, 7.812, -15.596], [0.735, 8.046, -14.586], [6.104, 7.355, -14.539], [0.098, 4.533, -14.506], [3.014, 1.647, -14.456], [3.818, 5.091, -14.415], [6.541, 2.137, -14.358], [6.382, 4.521, -12.588], [4.898, 0.439, -12.542], [2.043, 4.19, -12.373], [7.775, 8.576, -12.272], [2.029, 8.705, -12.056], [6.29, 2.285, -10.965], [6.793, 6.491, -10.8], [2.323, 6.347, -10.762], [2.022, 2.227, -10.583], [4.53, 6.588, -9.296], [8.469, 2.171, -9.25], [4.28, 2.272, -9.18], [0.161, 6.416, -9.17], [-0.011, -0.03, -7.724], [-0.011, 4.268, -7.653], [4.364, 0.037, -7.709], [4.373, 4.449, -7.685], [6.537, 8.716, -6.152], [6.537, 4.358, -6.152], [2.179, 0.0, -6.152], [2.179, 4.358, -6.152], [6.537, 6.537, -4.608], [6.537, 2.179, -4.608], [2.179, 6.537, -4.608], [2.179, 2.179, -4.608], [8.716, 6.537, -3.064], [0.0, 2.179, -3.064], [4.358, 6.537, -3.064], [4.358, 2.179, -3.064], [0.0, 0.0, -1.532], [0.0, 4.358, -1.532], [4.358, 0.0, -1.532], [4.358, 4.358, -1.532], [6.537, 8.716, 0.0], [6.537, 4.358, 0.0], [2.179, 0.0, 0.0], [2.179, 4.358, 0.0], [6.537, 6.537, 1.544], [6.537, 2.179, 1.544], [2.179, 6.537, 1.544], [2.179, 2.179, 1.544], [8.716, 6.537, 3.088], [0.0, 2.179, 3.088], [4.358, 6.537, 3.088], [4.358, 2.179, 3.088], [0.0, 0.0, 4.62], [0.0, 4.358, 4.62], [4.358, 0.0, 4.62], [4.358, 4.358, 4.62], [6.537, 8.716, 6.152], [6.537, 4.358, 6.152], [2.179, 0.0, 6.152], [2.179, 4.358, 6.152], [6.586, 6.547, 7.662], [6.568, 2.176, 7.683], [2.096, 6.542, 7.678], [2.152, 2.168, 7.703], [4.352, 6.57, 9.119], [4.375, 2.123, 9.208], [8.701, 2.148, 9.278], [8.685, 6.531, 9.298], [4.353, 4.461, 10.618], [8.668, 4.321, 10.791], [8.672, 8.705, 10.852], [4.499, 8.56, 10.808], [2.203, 4.576, 12.203], [4.267, 2.247, 12.316], [6.464, 4.188, 12.365], [2.182, 0.31, 12.399], [6.574, 8.506, 12.601], [1.445, 2.693, 14.41], [0.679, 7.928, 14.513], [6.657, 2.158, 14.525], [3.737, 5.07, 14.533], [4.314, 8.438, 14.606], [7.026, 5.824, 14.636], [3.918, 2.297, 15.456], [0.846, 5.187, 15.572], [6.756, 8.174, 15.874], [8.622, 1.248, 16.165], [2.656, 6.979, 16.189], [5.642, 4.086, 16.262], [2.341, 0.786, 17.407], [5.167, 6.589, 17.432], [8.141, 3.688, 17.439], [2.847, 4.243, 17.494], [5.799, 1.378, 17.566], [8.705, 7.159, 17.574], [5.345, 3.844, 18.802], [8.293, 0.947, 18.804], [2.459, 6.735, 18.797], [7.149, 5.635, 19.235], [1.368, 2.728, 19.227], [4.257, 8.545, 19.228], [3.845, 2.303, 20.478], [6.753, 8.128, 20.495], [0.926, 5.22, 20.479], [1.522, -0.014, 20.562], [4.422, 5.81, 20.568], [7.335, 2.893, 20.568], [6.904, 5.387, 21.818], [1.114, 2.485, 21.814], [4.015, 8.288, 21.822], [-0.016, 7.17, 22.265], [2.901, 4.28, 22.245], [5.807, 1.367, 22.262]]}, "structure_relaxed_in_r2scan": {"lattice_angstrom": [[8.716, 0.0, 0.0], [0.0, 8.716, 0.0], [3.827, 3.791, 41.057]], "species": ["Sc", "Sc", "Sc", "Sc", "Sc", "Sc", "Ge", "Ge", "Ge", "Ge", "Ge", "Ge", "Sc", "Sc", "Sc", "Sc", "Sc", "Sc", "Sb", "Sb", "Sb", "Sb", "Sb", "Al", "Al", "Al", "Al", "Sb", "Sb", "Sb", "Sb", "Ga", "Ga", "Ga", "Ga", "Sb", "Sb", "Sb", "Sb", "Al", "Al", "Al", "Al", "Sb", "Sb", "Sb", "Sb", "Ga", "Ga", "Ga", "Ga", "Sb", "Sb", "Sb", "Sb", "Al", "Al", "Al", "Al", "Sb", "Sb", "Sb", "Sb", "Ga", "Ga", "Ga", "Ga", "Sb", "Sb", "Sb", "Sb", "Al", "Al", "Al", "Al", "Sb", "Sb", "Sb", "Sb", "Ga", "Ga", "Ga", "Ga", "Sb", "Sc", "Sb", "Sb", "Sb", "Sc", "Sc", "Sc", "Sc", "Sc", "Sc", "Ge", "Ge", "Ge", "Ge", "Ge", "Ge", "Sc", "Sc", "Sc", "Sc", "Sc", "Sc", "Ge", "Ge", "Ge", "Ge", "Ge", "Ge", "Sc", "Sc", "Sc", "Sc", "Sc", "Sc", "Ge", "Ge", "Ge", "Ge", "Ge", "Ge"], "cartesian_positions_angstrom": [[4.46, 5.89, -17.522], [7.374, 2.989, -17.505], [1.586, 0.076, -17.51], [5.008, 0.625, -17.44], [7.998, 6.482, -17.426], [2.126, 3.54, -17.412], [7.496, 0.266, -16.251], [1.769, 6.022, -16.145], [4.609, 3.075, -16.122], [6.427, 4.955, -15.835], [0.552, 2.043, -15.607], [3.526, 7.8, -15.57], [0.742, 8.047, -14.558], [6.103, 7.348, -14.536], [0.099, 4.528, -14.537], [2.963, 1.647, -14.462], [3.818, 5.087, -14.415], [6.601, 2.142, -14.32], [6.367, 4.517, -12.601], [4.851, 0.457, -12.654], [2.013, 4.208, -12.372], [7.77, 8.591, -12.275], [1.997, 8.725, -12.063], [6.321, 2.199, -11.008], [6.783, 6.508, -10.819], [2.302, 6.37, -10.777], [2.022, 2.234, -10.594], [4.522, 6.577, -9.299], [8.474, 2.194, -9.239], [4.303, 2.248, -9.208], [0.146, 6.439, -9.165], [-0.012, -0.01, -7.722], [-0.01, 4.291, -7.648], [4.366, 0.028, -7.714], [4.378, 4.426, -7.696], [6.537, 8.716, -6.152], [6.537, 4.358, -6.152], [2.179, 0.0, -6.152], [2.179, 4.358, -6.152], [6.537, 6.537, -4.608], [6.537, 2.179, -4.608], [2.179, 6.537, -4.608], [2.179, 2.179, -4.608], [8.716, 6.537, -3.064], [0.0, 2.179, -3.064], [4.358, 6.537, -3.064], [4.358, 2.179, -3.064], [0.0, 0.0, -1.532], [0.0, 4.358, -1.532], [4.358, 0.0, -1.532], [4.358, 4.358, -1.532], [6.537, 8.716, 0.0], [6.537, 4.358, 0.0], [2.179, 0.0, 0.0], [2.179, 4.358, 0.0], [6.537, 6.537, 1.544], [6.537, 2.179, 1.544], [2.179, 6.537, 1.544], [2.179, 2.179, 1.544], [8.716, 6.537, 3.088], [0.0, 2.179, 3.088], [4.358, 6.537, 3.088], [4.358, 2.179, 3.088], [0.0, 0.0, 4.62], [0.0, 4.358, 4.62], [4.358, 0.0, 4.62], [4.358, 4.358, 4.62], [6.537, 8.716, 6.152], [6.537, 4.358, 6.152], [2.179, 0.0, 6.152], [2.179, 4.358, 6.152], [6.596, 6.548, 7.678], [6.567, 2.173, 7.683], [2.113, 6.541, 7.695], [2.14, 2.171, 7.699], [4.366, 6.562, 9.132], [4.363, 2.139, 9.152], [8.698, 2.148, 9.277], [8.7, 6.547, 9.317], [4.372, 4.415, 10.604], [8.685, 4.321, 10.8], [8.667, 8.732, 10.906], [4.496, 8.607, 10.771], [2.241, 4.54, 12.192], [4.308, 2.2, 12.352], [6.484, 4.173, 12.369], [2.196, 0.295, 12.45], [6.537, 8.506, 12.668], [1.445, 2.685, 14.461], [0.697, 7.903, 14.58], [6.654, 2.16, 14.561], [3.706, 5.082, 14.56], [4.296, 8.491, 14.717], [7.044, 5.801, 14.653], [3.911, 2.336, 15.518], [0.859, 5.191, 15.579], [6.776, 8.175, 15.885], [8.615, 1.238, 16.21], [2.662, 6.978, 16.237], [5.642, 4.109, 16.273], [2.357, 0.791, 17.438], [5.166, 6.59, 17.453], [8.136, 3.69, 17.45], [2.845, 4.26, 17.529], [5.796, 1.372, 17.57], [8.708, 7.154, 17.599], [5.341, 3.842, 18.827], [8.308, 0.951, 18.825], [2.452, 6.726, 18.845], [7.136, 5.622, 19.258], [1.369, 2.725, 19.259], [4.252, 8.541, 19.264], [3.846, 2.304, 20.507], [6.758, 8.136, 20.52], [0.922, 5.22, 20.501], [1.526, -0.015, 20.576], [4.425, 5.816, 20.582], [7.344, 2.906, 20.585], [6.912, 5.398, 21.826], [1.125, 2.498, 21.829], [4.031, 8.301, 21.837], [-0.014, 7.181, 22.284], [2.906, 4.288, 22.263], [5.823, 1.383, 22.263]]}}], "notes_on_the_results": {"notes": ["in cells 1 and 2 the two interfaces together are rich in the semiconductor's anions, as the search could choose among a face's endings and add atoms; a real contact with fewer to draw on could have another barrier", "at electron barriers under 0.15 eV the Fermi level is inside r²SCAN's own conduction band, whose electrons may hold the barrier up", "in 1 of its 2 cells the two crystals have mixed, so the interface isn't abrupt: the barrier there is that of the mixed layer found, and not of the contact's own crystal and face, and the interface energy includes the heat of that reaction, as far as this thin cell and short search let it go", "the search could add or remove atoms at the chemical potentials given, as if from a reservoir, and the interface energy includes what that gained; had the two crystals been their only source, with pure elements left over or the alloy's proportions shifted, the same cells would give 1.12 J/m², or less if those elements reacted in turn", "along (001) this ordered alloy is a stack of pure planes, and the search tried only three of each face's four endings, so which parent compound's layer meets the contact, and a surplus of up to a plane, may come from that limit or from only a slight preference"]}, "run_times": ["structure search with the learned potential PET-MAD, 2 runs (121 to 124 atoms): 416 to 692 s each on 16 vCPUs (AMD EPYC, Intel Xeon).", "r²SCAN relaxation in our DFT code, 2 runs (121 to 124 atoms): 145 to 229 s each on 16 vCPUs (AMD EPYC, Intel Xeon).", "r²SCAN single point in our DFT code (121 atoms): 690 s on 16 vCPUs (AMD EPYC).", "r²SCAN single point in our DFT code (124 atoms): 212 s on 16 vCPUs (Intel Xeon)."]}